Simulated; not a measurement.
{"formula": "InAl2As3", "space_group": "Cc", "property": "Seebeck coefficient against doping and temperature", "of": {"carriers": "holes"}, "method": {"name": "Boltzmann equation at a constant relaxation time, on r²SCAN's bands with spin–orbit coupling and without rVV10", "program": "The DFT code and BoltzTraP2 26.3.1"}, "notes": ["BoltzTraP2 interpolated the bands from 506 k-points that symmetry leaves distinct, and misses further points near the edges by about 1 meV.", "Each mass is that of one parabolic band with as many holes and the same conductivity or Seebeck coefficient.", "The values without an axis are for grains of all orientations side by side. In so low a symmetry the axes are the conductivity's principal ones, which are found anew at each doping and temperature.", "While one sign of carrier conducts, the coefficient depends on how the relaxation time changes with energy, and not on its length. The second set of values has scattering in proportion to the density of states, which in doped crystals missed measurements by more, nearly always falling short, and sometimes had the wrong sign.", "Doping only moves the Fermi level in the static crystal's bands, which is crude at 10²¹ per cm³. Phonon drag and polarons are left out, and whether the crystal can be so doped or so heated isn't calculated.", "The remaining notes are on the crystal's structure and ground state.", "The gap in r²SCAN+rVV10 is typically 20 to 30% too narrow, by our tests."], "caution": "Some of these results are doubtful; see the notes after them.", "structure": {"cell": {"a": 7.094, "b": 12.304, "c": 7.09, "beta": 109.35}, "sites": [["In", "4a", 0, 0.0862, 0], ["Al", "4a", 0.0007, 0.2534, 0.5007], ["Al", "4a", 0.0006, 0.4172, 1], ["As", "4a", 0.1075, 0.4178, 0.3675], ["As", "4a", 0.1329, 0.2605, 0.8693], ["As", "4a", 0.1367, 0.0926, 0.3901]], "relaxed_in": "r²SCAN+rVV10", "starting_structure": "a calculated one from the Alexandria database"}, "values": {"net_doping_per_cm3": [1e+18, 1e+19, 1e+20, 1e+21], "seebeck_coefficient_microvolt_per_K": {"300 K": [484, 291, 131, 49], "600 K": [603, 406, 223, 92], "900 K": [673, 476, 285, 125]}, "seebeck_coefficient_with_scattering_by_density_of_states_microvolt_per_K": {"300 K": [392, 209, 72, 21], "600 K": [513, 318, 144, 45], "900 K": [583, 386, 200, 69]}, "seebeck_coefficient_by_axis_microvolt_per_K": {"best conducting": {"300 K": [474, 284, 129, 49], "600 K": [599, 402, 220, 90], "900 K": [669, 472, 281, 121]}, "second": {"300 K": [486, 293, 131, 50], "600 K": [604, 407, 223, 95], "900 K": [675, 478, 287, 130]}, "third": {"300 K": [495, 300, 133, 49], "600 K": [608, 411, 226, 93], "900 K": [676, 478, 287, 126]}}, "conductivity_over_relaxation_time_1e18_per_ohm_m_s": {"300 K": [0.05, 0.49, 4.6, 40], "600 K": [0.045, 0.45, 4.4, 39], "900 K": [0.042, 0.42, 4.2, 38]}, "conductivity_over_relaxation_time_by_axis_1e18_per_ohm_m_s": {"best conducting": {"300 K": [0.06, 0.59, 5.3, 45], "600 K": [0.052, 0.52, 5.0, 44], "900 K": [0.048, 0.48, 4.7, 42]}, "second": {"300 K": [0.049, 0.49, 4.6, 39], "600 K": [0.045, 0.45, 4.4, 39], "900 K": [0.042, 0.42, 4.2, 39]}, "third": {"300 K": [0.04, 0.4, 4.0, 35], "600 K": [0.039, 0.39, 3.8, 35], "900 K": [0.037, 0.37, 3.6, 34]}}, "undoped_seebeck_coefficient_microvolt_per_K": {"900 K": -357}, "undoped_seebeck_coefficient_with_scattering_by_density_of_states_microvolt_per_K": {"900 K": -673}, "undoped_seebeck_coefficient_by_axis_microvolt_per_K": {"best conducting": {"900 K": -346}, "second": {"900 K": -471}, "third": {"900 K": -241}}, "undoped_conductivity_over_relaxation_time_1e18_per_ohm_m_s": {"900 K": 0.00023}, "undoped_conductivity_over_relaxation_time_by_axis_1e18_per_ohm_m_s": {"best conducting": {"900 K": 0.00025}, "second": {"900 K": 0.00023}, "third": {"900 K": 0.00021}}, "undoped_carriers_of_each_sign_per_cm3": {"900 K": 1900000000000000.0}, "fermi_level_below_the_valence_band_top_eV": {"300 K": [-0.07, -0.01, 0.08, 0.28], "600 K": [-0.21, -0.09, 0.04, 0.27], "900 K": [-0.38, -0.2, -0.01, 0.25]}, "conductivity_mass_in_electron_masses": {"300 K": [0.57, 0.57, 0.61, 0.71], "600 K": [0.62, 0.63, 0.64, 0.72], "900 K": [0.67, 0.67, 0.68, 0.74]}, "seebeck_mass_in_electron_masses": {"300 K": [0.93, 0.95, 1.1, 1.7], "600 K": [1.2, 1.2, 1.3, 1.6], "900 K": [1.3, 1.3, 1.4, 1.6]}, "highest_power_factor_over_relaxation_time_1e10_W_per_m_K2_s": {"300 K": 9.7, "600 K": 33, "900 K": 60}, "doping_at_that_power_factor_per_cm3": {"300 K": 1e+21, "600 K": 1e+21, "900 K": 1e+21}, "seebeck_coefficient_at_that_power_factor_microvolt_per_K": {"300 K": 49, "600 K": 94, "900 K": 128}, "with_a_coefficient_of_at_least_100_microvolt_per_K": {"highest_power_factor_over_relaxation_time_1e10_W_per_m_K2_s": {"300 K": 8.4, "600 K": 33}, "doping_at_that_power_factor_per_cm3": {"300 K": 2e+20, "600 K": 8e+20}, "seebeck_coefficient_at_that_power_factor_microvolt_per_K": {"300 K": 101, "600 K": 101}}, "gap_of_these_bands_eV": 1.67}, "ground_state": {"method": "r²SCAN+rVV10", "program": "dft", "energy_above_hull_meV_per_atom": 3, "magnetic_order": "none"}, "notes_on_the_results": {"notes": ["The bands have a gap of 1.67 eV, against a gap of 1.77 eV without spin–orbit coupling.", "Within 0.3 eV of their top, the valence bands have maxima at Γ (one valley) and at Γ (one valley, 0.02 eV lower).", "The undoped values hang on the gap, and the coefficient above all on the assumption that electrons and holes have the same relaxation time. At 900 K they hold only for a perfect crystal, since a real one's defects can outnumber so few carriers. At 900 K the coefficient can be tens of μV/K off, since the sums count no state over 18 kT from the Fermi level. At 300 and 600 K the gap is too wide for the sums to give them.", "The highest power factor is sought among the dopings of 10¹⁷ to 10²¹ per cm³ that give the coefficient the carriers' own sign, and leave the Fermi level within 0.5 eV of the gap. At 300 K it is still rising at one of those limits. At 300 and 600 K its coefficient is under 100 μV/K in size, so the carriers' own conduction of heat would leave a poor thermoelectric."], "on_the_method": {"known_error": "In our only tests with gaps over 1 eV in r²SCAN, on three oxides and TiCoSb, whose gaps reach 2.2 eV, it fell short of all 14 measured coefficients, typically by a third."}}, "run_times": {"this_property": ["r²SCAN single point, 2 runs (12 atoms): 22 s (36 k-points) and 24 s (135 k-points) on 4 vCPUs.", "r²SCAN single point with band energies, 2 runs (12 atoms, 36 k-points): 27 s (bands at 21 k-points) and 30 s (bands at 64 k-points) on 4 vCPUs (Intel Xeon).", "r²SCAN+SOC single point with band energies, 4 runs (12 atoms, 36 k-points): from 26 s (bands at 22 k-points) to 2.4 min (bands at 259 k-points) on 16 vCPUs (AMD EPYC), summing to 5.5 min.", "BoltzTraP2, band interpolation and Boltzmann transport (12 atoms, 20 bands, 506 irreducible k-points): 27 s on 4 vCPUs (Intel Xeon).", "BoltzTraP2, band interpolation and search for valleys (12 atoms, 20 bands, 506 irreducible k-points): 21 s on 4 vCPUs (Intel Xeon).", "Together these used 98 vCPU-minutes."]}}